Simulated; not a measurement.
{"formula": "Ba2CeBe2P4", "space_group": "C2/m", "property": "relaxed structure and formation energy", "method": {"name": "r²SCAN", "program": "dft", "known_error": "On compounds other than oxides and halides in our tests, it missed measured formation enthalpies by 0.06 eV per atom and volumes by 1.6% on average. Its competing phases and elements may have used any of our builds. Put on one zero, their energies agreed within 0.13 meV per atom in nine of ten, but about one magnetic run in fifty ended in another state."}, "notes": ["A learned potential took the relaxation's first steps, and DFT finished it. No distortion of lower symmetry was looked for, except any that an order of spins or orbitals brings, so the crystal may be unstable against one.", "The hull is built from a list of measured and predicted phases of these elements, in the same method. Most of those were relaxed by a learned potential and then loosely by DFT, which in a few left the potential's cell as it was.", "A label such as P1 counts that element's sites, in the structure's order.", "The formation energy is relative to bcc Ba, fcc Ce, hcp Be and black P (measured enthalpies usually start from red P or else from white P, which lies higher).", "Our list of phases has no other structure of this formula, so none was compared.", "r²SCAN leaves the 4f electron of trivalent Ce at the Fermi level, which can make an insulator a metal. A partly filled 4f shell has several states in r²SCAN, and a calculation can end in one that is up to 0.1 eV per atom above the lowest."], "caution": "Some of these results are doubtful; see the notes after them.", "values": {"formation_energy_eV_per_atom": -1.101, "energy_above_hull_meV_per_atom": 44, "cohesive_energy_eV_per_atom": 4.34, "band_gap_eV": 0.79, "gap_is_direct": false, "least_direct_gap_eV": 0.88, "density_g_per_cm3": 4.45, "volume_Å3_per_atom": 23.1, "magnetic_order": "none", "dimensions_of_bonding": 3, "is_polar": false, "nearest_neighbours_Å": {"Be–P": 2.23, "Ce–P": 2.8, "Ba–P": 3.21}, "neighbours": {"Ba": "7 P (4 at 3.21, 2 at 3.45 and 1 at 3.65 Å) and 3 Be (2 at 3.48 and 1 at 3.51 Å) [1 more P at 4.05 Å]", "Ce": "6 P (4 at 2.80 and 2 at 2.86 Å) [CeP₆ octahedron, angles 83 to 97°]", "Be": "4 P (1 at 2.23, 1 at 2.30 and 2 at 2.34 Å) [BeP₄ tetrahedron, angles 102 to 118°]", "P1": "3 Be (1 at 2.30 and 2 at 2.34 Å), 1 Ce at 2.86 Å and 3 Ba (2 at 3.21 and 1 at 3.65 Å)", "P2": "1 Be at 2.23 Å, 2 Ce at 2.80 Å and 4 Ba (2 at 3.21 and 2 at 3.45 Å)"}, "shortest_distances_of_other_pairs_Å": {"Be–Be": 2.92, "Ce–Be": 3.35, "Ba–Ba": 3.83}, "lowest_mixture_of_other_formulas": [{"formula": "BaBe2P2", "space_group": "I4/mmm", "share_of_atoms": 0.556, "formation_energy_eV_per_atom": -0.861, "structure_is_by_analogy": true}, {"formula": "BaP", "space_group": "P-62m", "share_of_atoms": 0.222, "formation_energy_eV_per_atom": -1.236, "structure_is_by_analogy": true}, {"formula": "CeP", "space_group": "Fm-3m", "share_of_atoms": 0.222, "formation_energy_eV_per_atom": -1.767, "structure_is_from": "the Materials Project"}], "energy_above_that_mixture_meV_per_atom": 44}, "structure": {"cell": {"a": 14.923, "b": 4.001, "c": 7.459, "beta": 110.96}, "sites": [["Ba", "4i", 0.1367, 0, 0.5746], ["Ce", "2a", 0, 0, 0], ["Be", "4i", 0.3244, 0, 0.0224], ["P", "4i", 0.205, 0, 0.1506], ["P", "4i", 0.4734, 0, 0.238]], "relaxed_in": "r²SCAN", "before_relaxation": {"source": "a calculated one from the Alexandria database", "space_group": "C2/m", "cell": {"a": 14.943, "b": 4.018, "c": 7.437, "beta": 110.87}, "sites": [["Ba", "4i", 0.1379, 0, 0.5779], ["Ce", "2a", 0, 0, 0], ["Be", "4i", 0.3262, 0, 0.0237], ["P", "4i", 0.2043, 0, 0.1468], ["P", "4i", 0.4747, 0, 0.2396]]}}, "notes_on_the_results": {"notes": ["Through its 7 P, Ba shares faces with 3 Ba and 1 Ce, edges with 4 Ba, 1 Ce and 3 Be, and corners with 6 Ce and 7 Be. Through its 6 P, Ce shares faces with 2 Ba, edges with 2 Ba, 2 Ce and 4 Be, and corners with 12 Ba and 2 Be. Through its 4 P, Be shares edges with 3 Ba, 2 Ce and 2 Be, and corners with 7 Ba, 1 Ce and 2 Be (Be–P–Be 118°).", "No moments survive from a start with parallel spins.", "The band gap is indirect, from a point near k = (0, 0.22, 0) to a point near k = (0.86, 0, 0.01). The least direct gap lies at a point near k = (0, 0.2, 0). Here k is in the reciprocal axes of the conventional cell.", "At its size, the gap in r²SCAN is typically 20 to 40% too narrow, by our tests, and can be under half the real one.", "Its Ce comes out tetravalent, with no moment, which is doubtful in a compound without N, O, F or Cl: in our tests Ce was trivalent in all 30 such compounds that had a gap and a measured structure, though most of their formulas ask for that. So the real crystal, if it exists, may have moments on Ce, and then a narrower gap or none, whatever the method's usual error."]}, "run_times": {"relaxation_and_ground_state": ["The learned potential PET-MAD, first guess at the structure, which DFT may not use (9 atoms): 11 s on 4 vCPUs (Intel Xeon).", "r²SCAN single point, 3 runs (9 atoms): from 16 s (200 k-points) to 18 s (192 k-points) on 4 vCPUs (Intel Xeon), summing to 52 s.", "r²SCAN relaxation (9 atoms, 96 k-points, 5 steps): 17 s on 16 vCPUs (Intel Xeon).", "r²SCAN single point with band energies (9 atoms, 120 k-points, bands at 173 k-points): 7 s on 16 vCPUs (Intel Xeon).", "r²SCAN single point with band energies, 2 runs (9 atoms, 120 k-points): 9 s (bands at 35 k-points) and 15 s (bands at 20 k-points) on 4 vCPUs.", "Together these used 12 vCPU-minutes."]}}